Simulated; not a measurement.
{"formula": "Ba4Sb2O", "space_group": "I4/mmm", "property": "point defect", "of": {"defect": "O vacancy"}, "method": {"name": "HSE06 supercell at one k-point, with the atoms held where r²SCAN+rVV10 left them after a search in PBEsol, and corrected for its size", "program": "VASP 6.6.1, with our DFT code for the band gap and the permittivities, and pydefect 0.10.1 for the correction", "known_error": "Seven anion vacancies' levels were 0.5 eV from measured ones on average."}, "notes": ["Charges from +2 to 0 were calculated, in a supercell of 56 atoms whose images lie 10.5 Å apart. There, at one mean-value k-point, away from Γ, VASP relaxed five defect structures with PBEsol, and then, with r²SCAN+rVV10, the best at each charge that the defect held. A relaxation stops, often at its first step in the second functional, once it is predicted to gain under 4 meV more in the first or 8 meV in the second, and that gain is counted. One that runs out of steps may have up to 50 meV left. The size correction (after Kumagai and Oba) uses a static permittivity taken as 25 to over 200 by axis. In our DFT code's perturbation theory with r²SCAN a polar vibration is imaginary, at 81i cm⁻¹, so the crystal has no static permittivity of its own, and that vibration is taken as real and very soft.", "The remaining notes are on the crystal's structure and ground state.", "Without spin–orbit coupling, a narrow gap in r²SCAN+rVV10 of a compound of Sb, Te, Hg or Tl can be too wide as well as too narrow.", "With spin–orbit coupling a gap in r²SCAN+rVV10 is usually too narrow, so it needn't be nearer the real one than the gap without."], "caution": "Some of these results are doubtful; see the notes after them.", "structure": {"cell": {"a": 5.247, "c": 18.236}, "sites": [["Ba", "4c", 0, 0.5, 0], ["Ba", "4e", 0, 0, 0.1704], ["Sb", "4e", 0, 0, 0.3623], ["O", "2a", 0, 0, 0]], "relaxed_in": "r²SCAN+rVV10", "starting_structure": "a calculated one from the Materials Project"}, "values": {"host_band_gap_eV": 1.16, "stable_charges": [2, 1, 0], "further_charges_may_be_stable": true, "transition_levels": [{"charges": "+2/+1", "above_valence_band_eV": 0.26, "below_conduction_band_eV": 0.89}, {"charges": "+1/0", "above_valence_band_eV": null, "below_conduction_band_eV": null}]}, "ground_state": {"method": "r²SCAN+rVV10", "program": "our DFT code", "energy_above_hull_meV_per_atom": 0, "magnetic_order": "none"}, "notes_on_the_results": {"notes": ["The perfect crystal gains by a distortion that a defect or a carrier set off in another calculation, so it is probably unstable at 0 K, and these numbers are for the undistorted form.", "VASP then ran HSE06 on three of the defect's structures and on the perfect cell, with the atoms held. Those are the states that were stable in r²SCAN or might become so, and the hybrid hasn't tested any other charge. The valence-band top is the perfect cell's highest level, moved by r²SCAN's step from its k-point to the true top, and the gap of 1.2 eV is HSE06's by our DFT code. These values leave out spin–orbit coupling, which narrows the ground state's gap by 0.19 eV.", "As the Fermi level rises through the gap, the defect's charge goes from +2 to +1, then 0. (+2/+1) lies 0.26 eV above the valence-band top and 0.89 eV below the conduction-band bottom. (+1/0) isn't settled: at a charge of 0, a further electron may well be held like the one before it, but this method can't show by how much. It isn't known whether the defect can turn negative.", "Counting from the valence-band top, the study from r²SCAN+rVV10's energies, in the same gap, has (+2/+1) at 0.20 eV; (+1/0) not settled.", "At a charge of +2, its 6 nearest Ba (at first 2.62 to 3.11 Å away) move about 0.2 Å outwards. At a charge of +1, with one unpaired electron and 86% of the atoms' spin on six Ba, its 6 nearest Ba (at first 2.62 to 3.11 Å away) move about 0.1 Å outwards.", "That near the valence-band top, and at so high a charge, (+2/+1) may not lie in the gap at all, given the error of the correction for the cell's size.", "These further numbers aren't settled. By HSE06's own states, at +2, +1 and 0, (+1/0) lies 0.38 eV inside the conduction band.", "Another form of this crystal is 4 meV per atom lower, so this one may be unstable to a distortion that this supercell can't hold."]}, "run_times": {"this_property": ["Our DFT code, r²SCAN single point, 2 runs (7 atoms): 7 s (36 k-points) and 10 s (147 k-points) on 4 vCPUs (AMD EPYC).", "Our DFT code, r²SCAN single point with band energies, 4 runs (7 atoms, 36 k-points): from 7 s (bands at 12 k-points) to 15 s (bands at 50 k-points) on 4 vCPUs (AMD EPYC), summing to 37 s.", "Our DFT code, HSE06 single point with band energies (7 atoms, 75 k-points, bands at 3 k-points): 43 s on 16 vCPUs (AMD EPYC).", "Our DFT code, r²SCAN single point with band energies (7 atoms, 72 k-points, bands at 4 k-points): 5 s on 4 vCPUs (AMD EPYC).", "Our DFT code, r²SCAN DFPT Γ-point phonons, permittivity and Born charges with their ground state (7 atoms, 100 k-points, 600-point k-mesh for the density and further k-points of its own for the field's response): 76 s on 16 vCPUs (Intel Xeon).", "pydefect, finite-size charge corrections, 7 runs: 2 to 3 s each on 4 vCPUs (AMD EPYC), summing to 16 s.", "Its runs, timed or not, include those on the perfect crystal, and the semilocal search for the defect's structures."]}}